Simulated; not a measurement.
{"formula": "CsMnSe2", "space_group": "C2/c", "property": "electric field gradients and quadrupole couplings", "method": {"name": "r²SCAN+rVV10", "program": "dft", "known_error": "In our tests on 74 crystals, none a known magnet or with a U, 83 quadrupole couplings lay typically 10% from the measured ones, but small ones can be far off, and in four salts with nearly degenerate d orbitals Fe's Mössbauer splittings were mostly 1.6 to 3 times too large."}, "notes": ["The gradients are for atoms at rest. Vzz is the tensor's principal value of largest size. A coupling is the size of eQVzz/h, for the isotope's tabulated quadrupole moment Q (Stone, IAEA, INDC(NDS)-0833, 2021).", "The gradients are those of the magnetic state, whose order, uneven filling of the orbitals or slight distortion can give a site a gradient or an asymmetry that the structure's symmetry forbids. Where it makes a site's atoms differ, the largest is given. An NQR line leaves out the hyperfine field of that order, which would split it.", "The remaining notes are on the crystal's structure and ground state.", "Without a U, the gap in r²SCAN+rVV10 of a compound with moments on an open d shell can be several times too narrow.", "r²SCAN+rVV10 can choose the wrong magnetic order, or give one to a crystal that really has none."], "caution": "The crystal's structure or ground state is in some doubt; see the notes after the results.", "values": {"sites": {"Cs": {"Vzz_1e21_V_per_m2": -2.49, "asymmetry": 0.75, "isotope": "133Cs", "quadrupole_coupling_size_MHz": 0.207, "highest_NQR_line_MHz": 0.042}, "Mn": {"Vzz_1e21_V_per_m2": 2.44, "asymmetry": 0.38, "Vzz_axis": "at 64° to its shortest bond (to Se)", "isotope": "55Mn", "quadrupole_coupling_size_MHz": 19.4, "highest_NQR_line_MHz": 5.67}, "Se": {"Vzz_1e21_V_per_m2": -12.8, "asymmetry": 0.3}}}, "structure": {"cell": {"a": 6.889, "b": 13.357, "c": 6.249, "beta": 116.54}, "sites": [["Cs", "4e", 0, 0.1426, 0.25], ["Mn", "4e", 0, 0.5006, 0.25], ["Se", "8f", 0.149, 0.3829, 0.0751]], "relaxed_in": "r²SCAN+rVV10", "starting_structure": "a calculated one from the Alexandria database"}, "ground_state": {"method": "r²SCAN+rVV10", "program": "dft", "energy_above_hull_meV_per_atom": 63, "magnetic_order": "antiferromagnetic"}, "notes_on_the_results": {"notes": ["By Löwdin's projections, Mn's d orbitals hold 5.48 electrons, and dxy + dx²−y² − (dxz + dyz)/2 − dz² is −0.15, with z along the axis of Vzz. These counts move charge from anions to cations, so they compare only between sites with like neighbours, and to about 0.03 electron. A positive imbalance makes Vzz more positive, but uneven p orbitals, which aren't counted, often outweigh it.", "The remaining notes are on the crystal's structure and ground state.", "The crystal's relaxation moved far from the starting structure."]}, "run_times": {"this_property": ["r²SCAN+rVV10 single point with electric field gradients (16 atoms, 90 k-points, spin-polarised): 58 s on 16 vCPUs (Intel Xeon).", "r²SCAN+rVV10 single point (16 atoms, 90 k-points, spin-polarised): 47 s on 16 vCPUs (Intel Xeon).", "Together these used 28 vCPU-minutes."]}}